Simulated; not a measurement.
{"formula": "RbSn(SO4)2", "space_group": "P-3", "property": "band gap", "method": {"name": "HSE06, without phonons or spin–orbit coupling, but for the values that name the coupling", "program": "dft", "known_error": "We have no test on such magnets, and in our tests on 44 magnetic insulators of 3d metals HSE06 missed the measured gap by 0.7 eV on average."}, "notes": ["The least direct gap is taken within one spin.", "HSE06's band edges were sought on its k-mesh, at points where the ground state's bands lie at or near their edges, and where its own levels pointed to a narrower gap. So a place that symmetry doesn't fix is usually taken from those bands, and is only rough.", "That is with the moments along c, and is only an estimate, since a magnet's band edges may be other states in the two methods.", "Coordinates of k are in the reciprocal axes of the conventional cell.", "The remaining notes are on the crystal's structure and ground state.", "r²SCAN can choose the wrong magnetic order, or give one to a crystal that really has none."], "caution": "The crystal's structure or ground state is in some doubt; see the notes after the results.", "structure": {"cell": {"a": 4.993, "c": 8.584}, "sites": [["Rb", "1a", 0, 0, 0], ["Sn", "1b", 0, 0, 0.5], ["S", "2d", "1/3", "2/3", 0.2789], ["O", "2d", "1/3", "2/3", 0.1099], ["O", "6g", 0.0605, 0.3775, 0.3388]], "relaxed_in": "r²SCAN", "starting_structure": "a calculated one from the Alexandria database"}, "values": {"band_gap_eV": 1.21, "gap_type": "between opposite spins", "valence_top_at": "near k = (0.42, −0.29, 0.16)", "conduction_bottom_at": "Γ", "least_direct_gap_eV": 4.16, "least_direct_gap_at": "near k = (0.01, 0.01, 0.19)", "band_gap_with_spin_orbit_eV": 1.21, "sizes_of_the_largest_moments_within_atomic_spheres_μB": {"Sn": 0.24}}, "ground_state": {"method": "r²SCAN", "program": "dft", "energy_above_hull_meV_per_atom": 67, "band_gap_eV": 0.46, "band_gap_with_spin_orbit_eV": 0.46, "magnetic_order": "ferromagnetic", "kind_of_order_is_decided_in_this_method": false}, "notes_on_the_results": {"notes": ["The valence top is in the majority spin, and the conduction bottom in the other.", "Spin–orbit coupling doesn't change the gap in r²SCAN on this structure, and so is taken not to change HSE06's.", "The remaining notes are on the crystal's structure and ground state.", "The magnetic order is undecided, since the lowest states are too close to rank with confidence.", "The gap depends on the order: in r²SCAN and on the same k-points, another state, with opposed spins and no net moment, has a gap that is 0.07 eV wider.", "By the formula's charges, its Sn has a partly filled s shell, so in the real crystal those ions may split into two valences, and have no moments. In our tests the lowest forms of BaBiO₃, SrBiO₃ and BiO₂ had two Bi sites and no moments."]}, "run_times": {"this_property": ["HSE06 single point with band energies (12 atoms, 48 k-points, bands at 5 k-points, spin-polarised): 42 s on 16 vCPUs (Intel Xeon)."]}}